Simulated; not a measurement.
{"formula": "La2CoRh4P3", "space_group": "P-4m2", "property": "magnetic moments under pressure", "method": {"name": "r²SCAN, from cells of slightly less and more volume with the shape and atoms relaxed, at 0 K", "program": "dft", "known_error": "In our tests of r²SCAN on three strongly magnetic metals, the net moment's fall with pressure was within 12% of the measured one in two of them, but three times too small in YFe₂, and in 29 crystals whose d ln m/d ln V was 1 or more, another meta-GGA found no magnetic order in half, and typically differed by a factor of two in the rest."}, "notes": ["The remaining notes are on the crystal's structure and ground state.", "r²SCAN puts the magnetic metals Cr, Fe and Co too low in energy beside many of their compounds, so one that has been made can seem unstable, most of all where that element is among its competing phases.", "r²SCAN can give a metal moments that are too large, or that the real one lacks, and can choose the wrong order."], "caution": "Some of these results are doubtful; see the notes after them.", "values": {"log_moment_slope_with_log_volume": null, "hydrostatic_bulk_modulus_GPa": 159}, "structure": {"cell": {"a": 4.136, "c": 9.896}, "sites": [["La", "2g", 0, 0.5, 0.2455], ["Co", "1a", 0, 0, 0], ["Rh", "1c", 0.5, 0.5, 0.5], ["Rh", "1d", 0, 0, 0.5], ["Rh", "2g", 0, 0.5, 0.8755], ["P", "1b", 0.5, 0.5, 0], ["P", "2g", 0, 0.5, 0.6348]], "relaxed_in": "r²SCAN", "starting_structure": "a calculated one from the Alexandria database"}, "ground_state": {"method": "r²SCAN", "program": "dft", "energy_above_hull_meV_per_atom": 73, "magnetic_order": "ferromagnetic", "kind_of_order_is_decided_in_this_method": false}, "notes_on_the_results": {"notes": ["With 2% less and more volume (steps of 0.02 in ln V), and the shape and atoms relaxed, in the same magnetic order, the pressure changes by +3.36 and −3.02 GPa, which is a bulk modulus of 159 GPa. Each 1% of volume changes a by 0.38% and c by 0.24%.", "The integral of the spin density's size, which is 0.30 μB per atom, changes by −1.50% when squeezed and by +5.87% when stretched. Those make no single slope, as where the spin state changes. The squeezed side alone gives a d ln m/d ln V of 0.75 and the stretched side 2.94, and neither counts as a result.", "The remaining notes are on the crystal's structure and ground state.", "The magnetic order is undecided, since the lowest states are too close to rank with confidence."]}, "run_times": {"this_property": ["r²SCAN relaxation in a fixed cell, 7 runs (10 atoms, 576 k-points, spin-polarised): from 61 s (4 steps) to 1.9 min (3 steps) on 16 vCPUs (Intel Xeon), summing to 9.3 min."]}}